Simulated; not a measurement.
{"material": "amorphous SiO₂/largely crystalline HfO₂ with an oxide layer of 75% Ta and 25% Ga", "family": "dipole layers between amorphous silica and largely crystalline hafnia", "design": {"dopant": "Ga", "codopant": "Ta", "share": 75}, "added_cations_1e14_per_cm2": {"Ga": 1.81, "Ta": 5.44}, "method": "Learned potentials made this structure. NEP89 quenched the two films, and PET-MAD relaxed them, and then, with every mass set to 25 u, melted the middle of the stack at 5000 K, held it at 3200 K for 4.5 ps, cooled it to 1400 K in 9 ps and then to 100 K, and relaxed it. r²SCAN at 500 eV (PAW, Γ point, dipole correction) then relaxed it for up to 12 steps, towards 0.12 eV/Å. Atoms tagged 0 stayed where the potentials put them, and those tagged 2 moved as one body. The undoped stacks' and crystalline oxides' values were calculated beforehand in the DFT code, with the same PAW files. A threshold shift is the vacuum step of a blank, which is the same stack with a layer of HfO₂, less this stack's.", "check_against_measurements": "This method missed its check: for six elements, differences between mean shifts were 0.32 V off, where 0.25 was allowed and predicting no change gives 0.44. That supports a large change's direction, and not its size. The other quantities are unchecked. No measured shift was compared for Ga.", "limits": "There is no silicon channel, gate metal or fixed charge, and the layer was put at the interface by hand. The potentials have no explicit long-range electrostatics. PET-MAD's energies favour large dipoles more than r²SCAN's do, so it probably exaggerates differences between layers. The slab's free faces can set its gap. The melt's height is fixed by an assumed volume for each oxide, which the added thickness mostly repeats.", "note": "This is one small glass. Its step scatters from glass to glass by 0.6 to 1.2 V, depending on the layer, so only the mean of many is a prediction. A state's shares are as the DFT code divides it among the atoms, and another division would give other shares.", "zero_of_the_shifts": "The blank only adds HfO₂ to HfO₂, which should shift nothing, yet its vacuum step lies 0.26 ± 0.05 V from that of the stack with no layer, for an unknown cause. So the zero of these shifts is unsure by about that much, and those from the blank were mostly more negative than the measured ones. This layer's mean shift is negative from the blank and positive from the stack with no layer, so the calculation doesn't show which way it moves a threshold.", "threshold_shift_of_all_cells_V": {"mean": -0.124, "standard_error": 0.075, "cells": 127, "mean_from_the_stack_with_no_layer": 0.145}, "r2SCAN": {"vacuum_step_hafnia_less_silica_eV": -0.988, "slab_gap_eV": 3.725, "highest_filled_state_shares": {"Si": 0.0, "O": 0.94, "Hf": 0.05, "Ta": 0.0, "Ga": 0.0}, "lowest_empty_state_shares": {"Si": 0.01, "O": 0.36, "Hf": 0.05, "Ta": 0.59, "Ga": 0.01}, "threshold_shift_V": -0.925, "largest_force_left_eV_per_angstrom": 0.11, "dopants": {"Ga": {"effective_coordination_number": 3.94, "oxygen_bond_angstrom": 1.841, "share_of_its_oxygens_on_Si": 0.38, "share_of_its_oxygens_on_Hf": 0.38}, "Ta": {"effective_coordination_number": 5.29, "oxygen_bond_angstrom": 1.957, "share_of_its_oxygens_on_Si": 0.15, "share_of_its_oxygens_on_Hf": 0.62}}, "Si_O_Si_bridges": 44, "oxygens_on_one_Si": 8, "O_O_bonds": 0}, "structure_from_the_learned_potentials": {"cell_angstrom": [10.5, 10.5, 29.0], "elements": "Si Si O O O O Si Si O Si Si Si O O Si O O O O O Si Si Si O Si Si O O Si Si O Si O O O O O Si Si O O O O O O O O O O O Si O Si O O O Si O O O Si O O O O O O O O Si Si O O O O O O O O Hf Hf O Hf Hf O O Hf O O Hf Hf O O O Hf O O O O O O O Hf O O Hf Hf Hf Hf O O Hf Hf O O O Hf Hf O O O O O O Hf O O Hf Hf O O O O Hf O O Hf O O O Hf O Hf O Ta O O O O Ga Ta O O O O O O O O O Ta O Ta O O Ta Ga O O Ta", "tags": "01010001011101111101010101100000111011110001101110110101101000011001101012222211222222211221121212121111111222211221222111212212121221111122111111111111111111111111111111", "positions_angstrom": [[0.085, 1.847, 6.113], [0.997, 8.122, 9.128], [5.733, 1.923, 8.776], [1.606, 3.046, 11.412], [9.48, 2.924, 5.482], [9.494, 8.159, 6.053], [8.336, 3.964, 6.109], [0.442, 9.221, 11.893], [6.788, 7.422, 5.824], [3.097, 2.568, 11.094], [6.854, 1.778, 9.958], [2.988, 10.495, 12.528], [6.843, 3.628, 5.534], [3.809, 9.149, 12.093], [3.99, 7.755, 11.282], [7.004, 6.774, 13.66], [2.702, 6.797, 11.605], [9.514, 10.018, 11.864], [8.656, 5.58, 6.005], [7.187, 8.867, 12.215], [0.212, 9.227, 6.404], [0.183, 3.795, 11.2], [4.4, 2.756, 8.381], [0.596, 2.867, 14.624], [8.275, 7.118, 6.485], [8.637, 7.486, 9.602], [8.369, 9.063, 9.827], [4.267, 8.167, 5.042], [3.259, 9.254, 5.792], [3.869, 7.798, 8.16], [1.657, 8.867, 5.681], [5.261, 3.991, 5.795], [9.703, 3.126, 12.303], [7.824, 6.737, 10.848], [8.709, 6.365, 15.975], [4.216, 2.88, 5.17], [3.362, 0.752, 13.906], [5.733, 3.125, 12.402], [6.909, 7.285, 12.128], [3.546, 3.18, 9.664], [1.594, 2.156, 5.564], [10.28, 0.24, 5.917], [2.362, 7.375, 8.588], [4.465, 7.946, 9.701], [1.206, 9.038, 10.453], [8.092, 7.309, 8.105], [8.325, 1.698, 9.29], [3.176, 0.962, 11.218], [6.525, 2.985, 10.991], [3.715, 9.208, 7.363], [9.617, 2.881, 13.9], [5.278, 6.963, 11.947], [5.203, 6.975, 5.721], [9.682, 6.858, 18.481], [8.313, 3.641, 7.69], [6.948, 0.474, 10.913], [8.028, 9.811, 11.214], [0.012, 2.103, 7.715], [10.234, 7.14, 9.495], [4.516, 6.73, 7.161], [3.172, 1.799, 5.841], [5.078, 5.465, 5.096], [3.427, 1.845, 7.452], [0.456, 5.363, 11.402], [10.043, 3.607, 9.738], [3.462, 0.288, 5.285], [4.916, 3.97, 7.408], [3.222, 5.807, 16.957], [6.08, 4.524, 13.06], [9.313, 2.744, 8.583], [1.281, 6.376, 12.36], [0.502, 9.185, 8.023], [1.115, 7.189, 16.219], [4.547, 4.345, 22.145], [2.07, 2.59, 23.903], [4.88, 6.094, 23.957], [10.129, 2.587, 23.958], [2.071, 6.092, 23.904], [5.922, 2.658, 20.227], [9.756, 4.777, 19.181], [3.437, 9.591, 22.43], [7.319, 9.593, 23.902], [6.024, 7.84, 23.532], [0.773, 4.337, 23.533], [4.547, 0.842, 22.146], [2.019, 7.842, 21.944], [0.772, 7.838, 23.531], [2.591, 9.422, 15.985], [4.744, 8.29, 17.529], [0.775, 0.838, 23.533], [8.688, 9.59, 22.43], [6.044, 5.182, 15.906], [2.452, 7.859, 18.541], [9.799, 0.839, 22.145], [4.279, 4.174, 16.744], [7.27, 7.838, 21.944], [2.329, 1.104, 17.685], [2.07, 9.59, 23.903], [3.558, 9.697, 20.311], [7.321, 6.093, 23.904], [1.183, 3.962, 18.597], [5.96, 6.482, 19.702], [6.712, 4.438, 19.91], [1.463, 5.634, 13.768], [7.542, 0.515, 18.707], [0.772, 7.802, 19.588], [2.631, 4.45, 19.827], [3.436, 6.094, 22.43], [6.022, 0.841, 23.532], [4.879, 9.591, 23.957], [7.317, 2.59, 23.902], [3.384, 0.723, 15.908], [9.606, 0.109, 18.918], [10.13, 6.088, 23.955], [2.019, 4.341, 21.947], [8.615, 3.337, 20.064], [8.686, 2.588, 22.431], [8.687, 6.089, 22.43], [4.877, 2.594, 23.958], [8.734, 9.276, 20.282], [3.025, 2.501, 20.345], [0.804, 5.837, 20.128], [9.797, 4.337, 22.146], [10.397, 9.066, 17.918], [3.437, 2.593, 22.43], [7.269, 0.84, 21.946], [0.784, 9.789, 20.106], [6.022, 4.342, 23.534], [0.789, 2.487, 17.275], [7.267, 4.342, 21.947], [8.425, 5.945, 20.391], [2.019, 0.843, 21.945], [9.798, 7.84, 22.143], [7.653, 7.671, 19.574], [5.215, 10.363, 15.815], [3.464, 6.196, 20.376], [6.04, 0.778, 20.036], [9.737, 3.968, 17.151], [4.548, 7.843, 22.143], [10.129, 9.588, 23.957], [2.184, 0.713, 19.742], [0.362, 1.641, 19.227], [4.342, 7.858, 19.568], [6.062, 9.077, 19.613], [5.368, 5.863, 14.267], [5.032, 0.542, 18.31], [4.129, 3.144, 12.185], [2.459, 3.209, 16.198], [8.82, 1.484, 14.241], [2.039, 4.133, 14.578], [6.421, 1.496, 15.25], [1.417, 10.152, 12.76], [9.67, 9.014, 15.219], [7.612, 4.862, 18.154], [6.173, 1.923, 13.429], [4.822, 2.3, 15.912], [0.364, 7.722, 12.526], [8.764, 4.09, 14.544], [7.274, 2.774, 16.248], [7.627, 8.386, 17.643], [9.887, 7.738, 16.562], [3.874, 4.625, 14.532], [3.061, 7.652, 16.472], [4.4, 4.18, 18.697], [9.94, 1.014, 16.956], [6.216, 9.725, 17.49], [9.248, 0.22, 15.484], [7.47, 0.033, 16.057], [4.206, 7.281, 14.924], [8.129, 4.595, 16.286]]}, "structure_after_r2SCAN": {"cell_angstrom": [10.5, 10.5, 29.0], "elements": "Si Si O O O O Si Si O Si Si Si O O Si O O O O O Si Si Si O Si Si O O Si Si O Si O O O O O Si Si O O O O O O O O O O O Si O Si O O O Si O O O Si O O O O O O O O Si Si O O O O O O O O Hf Hf O Hf Hf O O Hf O O Hf Hf O O O Hf O O O O O O O Hf O O Hf Hf Hf Hf O O Hf Hf O O O Hf Hf O O O O O O Hf O O Hf Hf O O O O Hf O O Hf O O O Hf O Hf O Ta O O O O Ga Ta O O O O O O O O O Ta O Ta O O Ta Ga O O Ta", "tags": "01010001011101111101010101100000111011110001101110110101101000011001101012222211222222211221121212121111111222211221222111212212121221111122111111111111111111111111111111", "positions_angstrom": [[0.085, 1.847, 6.113], [1.031, 8.149, 9.126], [5.733, 1.923, 8.776], [1.753, 3.145, 11.376], [9.48, 2.924, 5.482], [9.494, 8.159, 6.053], [8.336, 3.964, 6.109], [0.568, 9.287, 11.882], [6.788, 7.422, 5.824], [3.245, 2.646, 11.116], [6.878, 1.787, 9.928], [3.151, 10.542, 12.468], [6.843, 3.628, 5.534], [3.942, 9.193, 12.019], [4.134, 7.782, 11.253], [7.345, 6.834, 13.564], [2.841, 6.84, 11.544], [9.634, 10.083, 11.835], [8.656, 5.58, 6.005], [7.322, 8.926, 12.162], [0.212, 9.227, 6.404], [0.317, 3.86, 11.122], [4.4, 2.756, 8.381], [1.013, 2.931, 14.413], [8.275, 7.118, 6.485], [8.711, 7.533, 9.558], [8.49, 9.119, 9.783], [4.267, 8.167, 5.042], [3.259, 9.254, 5.792], [3.869, 7.798, 8.16], [1.657, 8.867, 5.681], [5.261, 3.991, 5.795], [9.866, 3.164, 12.225], [7.925, 6.775, 10.784], [9.24, 6.518, 15.895], [4.216, 2.88, 5.17], [3.636, 0.763, 13.821], [5.936, 3.203, 12.383], [7.079, 7.348, 12.067], [3.641, 3.268, 9.677], [1.594, 2.156, 5.564], [10.28, 0.24, 5.917], [2.362, 7.375, 8.588], [4.539, 7.944, 9.66], [1.276, 9.088, 10.42], [8.092, 7.309, 8.105], [8.349, 1.678, 9.264], [3.311, 1.036, 11.177], [6.618, 3.032, 10.92], [3.715, 9.208, 7.363], [9.99, 2.995, 13.824], [5.443, 7.044, 11.943], [5.203, 6.975, 5.721], [10.297, 7.015, 18.39], [8.313, 3.641, 7.69], [7.004, 0.489, 10.886], [8.149, 9.878, 11.167], [0.012, 2.103, 7.715], [10.289, 7.15, 9.467], [4.516, 6.73, 7.161], [3.172, 1.799, 5.841], [5.078, 5.465, 5.096], [3.427, 1.845, 7.452], [0.583, 5.428, 11.353], [10.102, 3.631, 9.696], [3.462, 0.288, 5.285], [4.916, 3.97, 7.408], [3.727, 5.915, 17.032], [6.342, 4.616, 12.972], [9.313, 2.744, 8.583], [1.43, 6.432, 12.311], [0.502, 9.185, 8.023], [1.657, 7.303, 16.171], [5.328, 4.52, 22.051], [2.851, 2.765, 23.809], [5.66, 6.27, 23.863], [10.91, 2.762, 23.864], [2.851, 6.267, 23.81], [6.612, 2.832, 20.175], [10.429, 4.958, 19.072], [4.217, 9.766, 22.336], [8.1, 9.768, 23.808], [6.805, 8.016, 23.438], [1.554, 4.512, 23.438], [5.328, 1.018, 22.052], [2.8, 8.017, 21.85], [1.553, 8.013, 23.437], [3.103, 9.521, 16.009], [5.375, 8.439, 17.476], [1.556, 1.013, 23.439], [9.468, 9.766, 22.336], [6.502, 5.279, 15.842], [3.095, 8.048, 18.536], [10.58, 1.014, 22.051], [4.766, 4.27, 16.663], [8.05, 8.013, 21.85], [3.0, 1.291, 17.588], [2.851, 9.765, 23.809], [4.327, 9.906, 20.216], [8.102, 6.268, 23.81], [1.797, 4.103, 18.538], [6.659, 6.644, 19.649], [7.404, 4.604, 19.87], [1.699, 5.699, 13.703], [8.276, 0.67, 18.729], [1.366, 8.006, 19.544], [3.286, 4.636, 19.719], [4.216, 6.269, 22.336], [6.803, 1.016, 23.438], [5.659, 9.766, 23.863], [8.098, 2.765, 23.808], [3.912, 0.781, 15.79], [10.301, 0.266, 18.852], [10.911, 6.264, 23.861], [2.8, 4.516, 21.853], [9.329, 3.516, 19.967], [9.467, 2.763, 22.337], [9.467, 6.264, 22.336], [5.657, 2.769, 23.864], [9.53, 9.343, 20.183], [3.724, 2.69, 20.251], [1.492, 6.027, 20.018], [10.578, 4.512, 22.052], [11.048, 9.21, 17.844], [4.217, 2.768, 22.336], [8.05, 1.015, 21.852], [1.524, 9.973, 20.026], [6.802, 4.517, 23.439], [1.368, 2.644, 17.229], [8.047, 4.517, 21.853], [9.15, 6.117, 20.322], [2.8, 1.018, 21.851], [10.578, 8.015, 22.049], [8.356, 7.814, 19.472], [5.771, 10.497, 15.725], [4.187, 6.338, 20.288], [6.755, 0.951, 19.976], [10.32, 4.109, 17.032], [5.329, 8.018, 22.049], [10.91, 9.763, 23.863], [2.906, 0.904, 19.647], [1.061, 1.792, 19.157], [5.03, 8.018, 19.517], [6.768, 9.226, 19.517], [5.746, 5.969, 14.244], [5.774, 0.741, 18.226], [4.307, 3.176, 12.216], [2.893, 3.386, 16.079], [9.157, 1.634, 14.258], [2.407, 4.238, 14.468], [6.947, 1.664, 15.197], [1.572, 10.228, 12.715], [10.221, 9.19, 15.166], [8.256, 5.066, 18.108], [6.521, 2.038, 13.381], [5.284, 2.423, 15.779], [0.518, 7.782, 12.503], [9.206, 4.239, 14.478], [7.731, 2.96, 16.257], [8.316, 8.568, 17.544], [10.423, 7.893, 16.497], [4.214, 4.818, 14.481], [3.567, 7.756, 16.51], [5.024, 4.287, 18.582], [10.552, 1.152, 16.89], [6.817, 9.848, 17.421], [9.773, 0.384, 15.454], [8.016, 0.224, 16.057], [4.673, 7.419, 14.951], [8.662, 4.745, 16.241]]}, "run_times": ["melt and quench of 2 cells with the learned potential PET-MAD, 64 runs (170 atoms): 2,412 to 5,219 s each on 4 vCPUs (AMD EPYC, Intel Xeon).", "r²SCAN relaxation, 128 runs (170 atoms): 120 to 754 s each on 16 vCPUs (AMD EPYC, Intel Xeon).", "HSE06 single point, 4 runs (170 atoms): 473 to 785 s each on 16 vCPUs (AMD EPYC, Intel Xeon)."]}